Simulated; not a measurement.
{"formula": "FrSbCl6", "space_group": "C2/c", "property": "electric field gradients and quadrupole couplings", "method": {"name": "r²SCAN+rVV10", "program": "dft", "known_error": "In our tests on 74 crystals, 83 quadrupole couplings of various elements lay typically 10% from the measured ones, and within 25% four times in five, though small ones can be far off."}, "notes": ["The gradients are for atoms at rest. Vzz is the tensor's principal value of largest size. A coupling is the size of eQVzz/h, for the isotope's tabulated quadrupole moment Q (Stone, IAEA, INDC(NDS)-0833, 2021). A site's number counts its element's sites in the structure's order.", "Spin–orbit coupling is left out, which can move the gradients at and beside Sb. In our tests it moved some heavy elements' by next to nothing, and Bi's in Bi₂Se₃ by over half.", "We haven't compared a gradient at Fr with measurement, so the known error doesn't cover it.", "The remaining notes are on the crystal's structure and ground state.", "Rough estimates, from structures that learned potentials relaxed, put some other structures of this formula higher, and DFT didn't calculate them.", "Nearly all the compounds of Fr from which the hull is built are copies of like elements' compounds, so a missing competing phase is likelier than usual.", "The gap of a halide in r²SCAN+rVV10 is typically 25 to 35% too narrow, by our tests."], "values": {"sites": {"Fr": {"Vzz_1e21_V_per_m2": -4.05, "asymmetry": 0.17}, "Sb": {"Vzz_1e21_V_per_m2": -1.37, "asymmetry": 0.5, "isotope": "121Sb", "quadrupole_coupling_size_MHz": 18.0, "highest_NQR_line_MHz": 5.17}, "Cl1": {"Vzz_1e21_V_per_m2": 24.1, "asymmetry": 0.05, "Vzz_axis": "towards a neighbouring Sb", "isotope": "35Cl", "quadrupole_coupling_size_MHz": 47.7, "highest_NQR_line_MHz": 23.9}, "Cl2": {"Vzz_1e21_V_per_m2": 24.9, "asymmetry": 0.06, "Vzz_axis": "towards a neighbouring Sb", "isotope": "35Cl", "quadrupole_coupling_size_MHz": 49.2, "highest_NQR_line_MHz": 24.6}, "Cl3": {"Vzz_1e21_V_per_m2": 24.3, "asymmetry": 0.09, "Vzz_axis": "towards a neighbouring Sb", "isotope": "35Cl", "quadrupole_coupling_size_MHz": 47.9, "highest_NQR_line_MHz": 24.0}}}, "structure": {"cell": {"a": 12.283, "b": 6.411, "c": 12.39, "beta": 102.4}, "sites": [["Fr", "4e", 0, 0.1216, 0.25], ["Sb", "4c", 0.25, 0.25, 0], ["Cl", "8f", 0.0761, 0.3785, 0.8944], ["Cl", "8f", 0.1566, 0.0554, 0.543], ["Cl", "8f", 0.215, 0.4207, 0.1611]], "relaxed_in": "r²SCAN+rVV10", "starting_structure": "a guess, made by putting other elements into another crystal's structure, with its cell estimated from like compounds, by learned potentials and a fit to DFT's volumes"}, "ground_state": {"method": "r²SCAN+rVV10", "program": "dft", "energy_above_hull_meV_per_atom": 0, "magnetic_order": "none"}, "notes_on_the_results": {"notes": ["By Löwdin's projections, Cl1's p orbital along the axis of Vzz holds 1.53 electrons, and the two across it 1.95 each on average; Cl2's p orbital along the axis of Vzz holds 1.51 electrons, and the two across it 1.95 each on average; Cl3's p orbital along the axis of Vzz holds 1.52 electrons, and the two across it 1.95 each on average. These counts move charge from anions to cations, so they compare only between sites with like neighbours, and to about 0.03 electron. In our tests such counts followed large changes of a gradient, but not always those of about 10%."]}, "run_times": {"this_property": ["r²SCAN+rVV10 single point with electric field gradients (16 atoms, 80 k-points): 18 s on 16 vCPUs (Intel Xeon).", "r²SCAN+rVV10 single point (16 atoms, 80 k-points): 23 s on 16 vCPUs (Intel Xeon).", "Together these used 11 vCPU-minutes."]}}